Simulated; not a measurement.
{"formula": "NbAl", "space_group": "P4/mmm", "property": "plasma frequency and Fermi velocity", "method": {"name": "r²SCAN", "program": "The DFT code and BoltzTraP2 26.3.1", "known_error": "In our tests on 28 metals, its plasma frequencies missed the measured ones by 13% in the median and were mostly too high, most of all in the magnets Fe and FeSn, at 1.7 and 2.6 times the measured."}, "notes": ["BoltzTraP2 interpolated the bands from 3366 irreducible k-points. The sums over the Fermi surface are at 300 K, without spin–orbit coupling. The plasma frequency is Drude's, unscreened. All electrons are taken to have one mean free path λ, which isn't calculated. Correlations that make electrons heavier are left out."], "values": {"plasma_frequency_eV": 5.89, "rms_fermi_velocity_1e5_m_per_s": 6.52, "resistivity_times_mean_free_path_1e-16_ohm_m2": 10.1, "lowest_plasma_frequency_eV": 5.37, "highest_plasma_frequency_eV": 6.81, "resistivity_times_mean_free_path_along_best_axis_1e-16_ohm_m2": 8.17, "resistivity_times_mean_free_path_along_worst_axis_1e-16_ohm_m2": 11.5}, "structure": {"cell": {"a": 2.826, "c": 4.182}, "sites": [["Nb", "1a", 0, 0, 0], ["Al", "1d", 0.5, 0.5, 0.5]], "relaxed_in": "r²SCAN", "starting_structure": "a calculated one from the Alexandria database"}, "ground_state": {"method": "r²SCAN", "program": "dft", "energy_above_hull_meV_per_atom": 54, "magnetic_order": "none"}, "notes_on_the_results": {"notes": ["The plasma frequency is 5.37 eV in the ab plane and 6.81 along c, with a root mean square of 5.89. On their own k-mesh, these sums have 0.52 states per eV and atom at the Fermi level.", "The resistivity times λ is 11.5 × 10⁻¹⁶ Ω m² in the ab plane and 8.17 along c, with a harmonic mean of 10.1."]}, "run_times": {"this_property": ["r²SCAN single point with band energies, 7 runs (2 atoms, 1,280 k-points): from 6 s (bands at 205 k-points) to 37 s (bands at 3,366 k-points) on 4 vCPUs (Intel Xeon), summing to 1.9 min.", "BoltzTraP2, band interpolation and Boltzmann transport, 3 runs (2 atoms, 3 bands): from 6 s (205 irreducible k-points) to 11 s (1,248 irreducible k-points) on 4 vCPUs (AMD EPYC), summing to 25 s.", "BoltzTraP2, band interpolation and Boltzmann transport (2 atoms, 3 bands, 3,366 irreducible k-points): 55 s on 32 vCPUs (Intel Xeon).", "Together these used 38 vCPU-minutes."]}}